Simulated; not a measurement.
{"formula": "YbCr2Al20", "space_group": "Fd-3m", "property": "orbital make-up of the electronic states", "method": {"name": "r²SCAN, with Löwdin's projections of the states", "program": "our DFT code", "known_error": "In our tests on 61 crystals, our DFT code and VASP agreed within 0.05 eV on a centre and 1 point on a share nine times in ten, but another choice of orbitals often changes a share by 10 to 60% of itself, and typically moves a centre by 0.1 eV, or by 0.3 for an early metal's d and 0.7 for a metal's p."}, "notes": ["Our DFT code projects the states on free atoms' orbitals, made orthogonal by Löwdin's method, and our own script averages over energy, so counts and shares are approximate.", "A shell's centre is the mean energy of the middle 80% of its filled states, over all its element's atoms, and its marks are the means around their 10% and 90% points. Its count includes its share of the bonds, so a formally empty shell has one too.", "Energies are from the Fermi level, and states are counted down to −12 eV, or −17 for Yb 5d, Cr 3d and Al 3p. A shell may have gaps between its marks, so its centre is a mean and needn't be a level. Weight in a distant band can pull a mark far out, and the centre too.", "Densities of states are of both spins, and are converged to about 5%, except beside narrow peaks and in dips. Those at the Fermi level are averaged over about 0.1 eV, so beside a steep edge they take in its tail.", "The rest of the states lies in shells that aren't named, such as most elements' outer s, or in no orbital, as between the atoms. Most metals' empty p shells aren't projected on, so their neighbours' counts and shares take in part of that weight.", "The d shell of Yb is wide enough to take in part of the neighbours' states, so its weight in the filled states and at the Fermi level can be too high.", "These states are calculated without spin–orbit coupling, which would split Yb 4f.", "The remaining notes are on the crystal's structure and ground state.", "r²SCAN binds trivalent Yb too weakly, by about 0.6 eV for each Yb atom beyond its usual error, and divalent YbCl₂ by 0.4, in our tests against measurement. It also puts Yb's filled 4f levels too high, which narrows the gap of a compound of divalent Yb or closes it.", "r²SCAN can give a metal moments that are too large, or that the real one lacks, and can choose the wrong order."], "structure": {"origin_choice": 2, "cell": {"a": 14.33}, "sites": [["Yb", "8a", 0.125, 0.125, 0.125], ["Cr", "16d", 0.5, 0.5, 0.5], ["Al", "16c", 0, 0, 0], ["Al", "48f", 0.4882, 0.125, 0.125], ["Al", "96g", 0.0587, 0.0587, 0.3257]], "relaxed_in": "r²SCAN", "starting_structure": "a measured one from the Crystallography Open Database"}, "values": {"filled_shells": {"Yb 5d": {"electrons_per_atom": 2.5, "centre_eV": -3.55, "lower_mark_eV": -7.9, "upper_mark_eV": -0.9}, "Yb 4f": {"electrons_per_atom": 13.7, "centre_eV": -0.77, "lower_mark_eV": -0.9, "upper_mark_eV": -0.6}, "Cr 3d": {"electrons_per_atom": 5.6, "centre_eV": -2.22, "lower_mark_eV": -4.5, "upper_mark_eV": -0.5}, "Al 3p": {"electrons_per_atom": 2.1, "centre_eV": -4.39, "lower_mark_eV": -8.8, "upper_mark_eV": -1.1}}, "states_at_the_fermi_level_per_eV_per_atom": 0.37, "mean_states_per_eV_per_atom_in_ranges_from_the_fermi_level": {"−1.5 to 0 eV": 0.73, "−0.3 to 0 eV": 0.41, "0 to 0.3 eV": 0.38, "0 to 1.5 eV": 0.47}, "shares_at_the_fermi_level_percent": {"Al 3p": 44, "Cr 3d": 20, "Yb 4f": 5, "Yb 5d": 4, "the rest": 27}, "states_at_the_fermi_level_per_eV_per_atom_of_its_element": {"Yb 5d": 0.34, "Yb 4f": 0.47, "Cr 3d": 0.87, "Al 3p": 0.19}}, "ground_state": {"method": "r²SCAN", "program": "our DFT code", "energy_above_hull_meV_per_atom": 0, "magnetic_order": "ferromagnetic"}, "notes_on_the_results": {"notes": ["Within 1.5 eV of the Fermi level the density of states, per eV and atom and averaged over about 0.1 eV, is highest (2.31) at −0.75 eV. It stays above half of that from −0.93 to −0.63 eV. Within 1.5 eV of the Fermi level it is lowest (0.31) at −1.35 eV."]}, "run_times": {"this_property": ["Our DFT code, r²SCAN single point with density of states (46 atoms, 5×5×5 k-mesh, 8×8×8 k-mesh for the density of states, spin-polarised): 93 s on 16 vCPUs (AMD EPYC)."]}}